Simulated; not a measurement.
{"formula": "Ag2PbCuBr6", "space_group": "P1", "property": "Bader charges", "method": {"name": "r²SCAN+U+rVV10 (U = 3 eV on Cu), with Bader's analysis of the density", "program": "our DFT code", "known_error": "In our tests on over 100 crystals, our DFT code's and VASP's mean charges of an element differed by 0.01 e in the median, and by about 0.3 e at most, in perchlorates, where our DFT code's match a calculation with all the electrons."}, "notes": ["A Bader charge is not an oxidation state: in a salt it's usually smaller, and in an alloy it also counts how the atoms share the space.", "Our own script averages the atoms' charges, and gives any maximum of the density on a bond between two like atoms of a non-metal or metalloid to those atoms.", "Electrons between the atoms, as in an electride, count as an atom's unless the density has a maximum there.", "The values leave out spin–orbit coupling.", "The remaining notes are on the crystal's structure and ground state.", "r²SCAN+U+rVV10 can choose the wrong magnetic order, or give one to a crystal that really has none."], "caution": "The crystal's structure or ground state is in some doubt; see the notes after the results.", "values": {"mean_charges_e": {"Ag": 0.55, "Pb": 1.19, "Cu": 0.76, "Br": -0.51}, "mean_basin_volumes_Å3": {"Ag": 19.7, "Pb": 24.9, "Cu": 12.6, "Br": 32.8}}, "structure": {"cell": {"a": 6.859, "b": 6.914, "c": 7.426, "alpha": 63.64, "beta": 89.77, "gamma": 63.72}, "sites": [["Ag", "1a", 0, 0, 0], ["Ag", "1a", 0.4991, -0.0016, 0.5328], ["Pb", "1a", 0.69, 0.6128, 0.082], ["Cu", "1a", 0.1789, 0.6225, 0.5662], ["Br", "1a", 0.1142, 0.4806, 0.3251], ["Br", "1a", 0.2558, 0.7849, 0.7857], ["Br", "1a", 0.3856, 0.8063, 0.3259], ["Br", "1a", 0.5838, 0.1444, 0.7907], ["Br", "1a", 0.7814, 0.0959, 0.2973], ["Br", "1a", 0.9484, 0.475, 0.7864]], "relaxed_in": "r²SCAN+U+rVV10 (U = 3 eV on Cu)", "starting_structure": "a calculated one from the Alexandria database"}, "ground_state": {"method": "r²SCAN+U+rVV10", "program": "our DFT code", "energy_above_hull_meV_per_atom": 60, "magnetic_order": "ferromagnetic", "kind_of_order_is_decided_in_this_method": false}, "notes_on_the_results": {"notes": ["The remaining notes are on the crystal's structure and ground state.", "The magnetic order is undecided, since the lowest states are too close to rank with confidence.", "The crystal comes out as a metal with its U, which suits insulators: a U favours moments, and an order of charges or orbitals that would open a gap can be missed."]}, "run_times": {"this_property": ["Our DFT code, r²SCAN+U+rVV10 single point with Bader charges (10 atoms, 392 k-points, spin-polarised): 3.3 min on 16 vCPUs (Intel Xeon)."]}}